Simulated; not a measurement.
{"formula": "Cu2ZnSnS4", "space_group": "I-4", "property": "point defect", "of": {"defect": "Sb on Sn's site"}, "method": {"name": "r²SCAN supercell at one k-point, searched from several starting structures in PBEsol, corrected for its size, and set against HSE06's band edges", "program": "VASP 6.6.1, with our DFT code for the band edges and the permittivity, and pydefect 0.10.1 for the correction", "known_error": "Twenty donors' levels were 0.15 eV from measured ones on average, but the seven deeper than 0.1 eV were 0.4 off and the worst 1.4; formation energies were 0.5 eV off for Schottky and Frenkel pairs, nearly all in halides, and a like calculation of neutral oxygen vacancies was 0.8 eV off."}, "notes": ["The remaining notes are on the crystal's structure and ground state.", "r²SCAN puts Cu's and Ag's filled d levels too high, so such a compound's gap is typically 0.6 to 1.1 eV too narrow, and can close."], "caution": "Some of these results are doubtful; see the notes after them.", "structure": {"cell": {"a": 5.414, "c": 10.823}, "sites": [["Cu", "2a", 0, 0, 0], ["Cu", "2c", 0, 0.5, 0.25], ["Zn", "2b", 0, 0, 0.5], ["Sn", "2d", 0, 0.5, 0.75], ["S", "8g", 0.2422, 0.2642, 0.3791]], "relaxed_in": "r²SCAN", "starting_structure": "a measured one from the Crystallography Open Database"}, "values": {"host_band_gap_eV": 1.31, "stable_charges": [1, 0, -1], "transition_levels": [{"charges": "+1/0", "above_valence_band_eV": 0.67, "below_conduction_band_eV": 0.64}, {"charges": "0/-1", "above_valence_band_eV": 1.16, "below_conduction_band_eV": 0.15}], "formation_energy_with_fermi_level_at_valence_band_top_eV": {"+1": 0.31, "0": 0.98, "-1": 2.14}, "formation_energy_with_fermi_level_in_mid_gap_eV": 0.96, "growth_for_these_energies": {"favours_the_defect": "most", "chemical_potentials_from_elements_at_0_K_eV": {"Sb": 0.0, "Sn": -0.47}, "in_equilibrium_with": ["elemental Sb", "solid ZnS from the Materials Project", "solid Cu₃SnS₄ from Alexandria", "solid Sb₂S₃ from the Materials Project"]}, "unpaired_electrons": {"+1": 0, "0": 1, "-1": 0}, "capture_of_a_carrier": {"charge_before": 0, "captures": "hole", "zero_phonon_line_eV": 0.67, "relaxation_energy_eV": 0.14, "mean_phonon_energy_meV": 29, "huang_rhys_factor": 4.7, "classical_barrier_to_nonradiative_capture_eV": 0.52, "emission_peak_if_radiative_eV": 0.53, "emission_width_at_300_K_eV": 0.21}}, "ground_state": {"method": "r²SCAN", "program": "our DFT code", "energy_above_hull_meV_per_atom": 2, "magnetic_order": "none"}, "notes_on_the_results": {"notes": ["Charges from +1 to −1 were calculated, in a supercell of 48 atoms whose images lie 10.1 Å apart. There, at one mean-value k-point, away from Γ, VASP relaxed seven defect structures with PBEsol, and then, with r²SCAN, the best at each charge that the defect held. A relaxation stops, often at its first step in the second functional, once it is predicted to gain under 4 meV more in the first or 8 meV in the second, and that gain is counted. One that runs out of steps may have up to 50 meV left. The size correction (after Kumagai and Oba) uses a static permittivity of 10.8 to 11.3 by axis, from our DFT code's perturbation theory with r²SCAN. That functional gives this crystal a direct gap of only 0.48 eV, so the permittivity is a rough one, from a coarse k-mesh that avoids the points of high symmetry.", "Aligned by the mean electrostatic potential, HSE06's valence-band top lies 0.68 eV below r²SCAN's, and its conduction-band bottom 0.13 eV above r²SCAN's, whose gap is 0.49 eV with the supercell's settings. These values leave out spin–orbit coupling, which hardly changes the ground state's gap. Unless it is said below, a deep level stays put while those edges move, so its depth changes by that edge's shift.", "At a charge of +1, it has 4 S at 2.46 Å, where Sn had 4 S at 2.44 Å. At a charge of 0, with one unpaired electron and 67% of the atoms' spin on four S and one Sb, it has 4 S at 2.53 Å, where Sn had 4 S at 2.44 Å. At a charge of −1, it has 4 S at 2.62 Å, where Sn had 4 S at 2.44 Å.", "These energies put the crystal 2 meV per atom above its competing phases of other formulas, which is within the functional's error, so it is taken as level with them, which narrows the chemical potentials' range or fixes them.", "At a charge of 0 the defect can capture a hole from the valence-band top, which frees 0.67 eV. The atoms then move, by 1.2 amu^½ Å in mass-weighted distance, and give 0.14 eV to phonons, so the emission peaks at 0.53 eV. Of that relaxation, 0.03 eV is the correction for the cell's size, mostly for the ions' polarisation beyond it. The motion and its forces are only those within the cell. By the forces that set off that motion, the phonons' mean energy is 29 meV, and so the Huang–Rhys factor is 4.7. That makes the band 0.15 eV wide at half its height in the cold, and 0.21 eV at 300 K. The two states' parabolas cross 0.52 eV up, which is the classical barrier to capture without light. Any error in HSE06's gap passes into these energies. Stiff modes rule the phonons' mean energy, so the Huang–Rhys factor is a lower bound. In our tests in GaN, this method's emission peaks were 0.15 to 0.9 eV too low.", "Not every starting structure settled in the search for a distortion that traps an electron at a charge of +1, so a lower state at a charge of 0 may have been missed.", "The level (+1/0) lies inside r²SCAN's own valence band, and would leave the gap if it moved with that edge to HSE06's. Only the nearest neighbours are listed, so longer bonds may be left out."]}, "run_times": {"this_property": ["Our DFT code, HSE06 single point with band energies (8 atoms, 5×5×5 k-mesh, bands at 1 k-point): 61 s on 16 vCPUs (AMD EPYC).", "Our DFT code, r²SCAN single point with band energies (8 atoms, 128 k-points, bands at 4 k-points): 10 s on 4 vCPUs (AMD EPYC).", "Our DFT code, r²SCAN DFPT permittivity and Born charges with their ground state (8 atoms, 4×4×4 k-mesh): 4.4 min on 4 vCPUs (AMD EPYC).", "Our DFT code, r²SCAN DFPT Γ-point phonons with their ground state (8 atoms, 4×4×4 k-mesh): 4.3 min on 16 vCPUs (AMD EPYC).", "pydefect, finite-size charge corrections, 9 runs: 3 to 4 s each on 4 vCPUs (Intel Xeon), summing to 28 s.", "Its runs, timed or not, include those on the perfect crystal, and any on an element, but not those behind its hull of competing phases."]}}